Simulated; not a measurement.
{"series": "Capture at the levels of N_O–Si_Hf in monoclinic HfO₂", "what_changes": "the charge", "about": "These values are gathered from the members' own records, and the series may have further members that aren't given here. A pair of members is compared in the methods that have both. The methods disagree on it if two put it in opposite orders, each by more than any stated margin, and it's otherwise too close to tell if one is within that margin. Signs are counted likewise. A percentage is null where the mean size is within the margin. Agreement between methods doesn't show that they're right.", "quantities": [{"quantity": "the level above the valence band, in eV", "methods_and_checks": ["DFT, in supercells of 120 to 224 sites, with the screened hybrid HSE06, r²SCAN with 1/ε∞ of exact exchange (DD-r²SCAN), the middle-range hybrid HISS and plain r²SCAN. Each has its own band edges and its own curves, along the line between the two charges' minima. A small v is a vacancy. HSE06's levels passed their lab check, missing 55 measured ones, mostly in Si, Ge and GaN, by 0.13 eV on average (10% of the gap), while HISS's and r²SCAN's failed it. HSE06's differences within a host missed by 0.14 eV, nearly their own mean size, its only three in oxides were about 0.4 eV too shallow, and no gate oxide or silicon nitride was checked."], "members": [{"member": "(+1/0)", "note": "It lies on site 1 of O's 2 kinds (4 Hf at a mean 2.20 Å in the crystal). +1 is never the stable charge. 0 is never the stable charge. Its own record has further notes. In N_O–Si_Hf(+1), N has left its site.", "HSE06": 2.44, "DD-r²SCAN": 2.68, "HISS": 2.95, "r²SCAN": 1.47}, {"member": "(0/-1)", "note": "It lies on site 1 of O's 2 kinds (4 Hf at a mean 2.20 Å in the crystal). 0 is never the stable charge. Its own record has further notes.", "HSE06": 1.97, "DD-r²SCAN": 2.52, "HISS": 2.62, "r²SCAN": 1.28}, {"member": "(-2/-3)", "note": "It lies on site 2 of O's 2 kinds (3 Hf at a mean 2.08 Å in the crystal). Its own record has further notes. It's outside the gap in r²SCAN.", "HSE06": 5.49, "DD-r²SCAN": 6.16, "HISS": 6.34, "r²SCAN": 4.78}], "agreement": {"margin": 0.03, "all methods": {"on_each_member's_sign": {"disagree": 0}, "on_each_pair's_order": {"disagree": 0}}, "DD-r²SCAN against HSE06": {"on_each_member's_sign": {"disagree": 0}, "on_each_pair's_order": {"disagree": 0}, "mean_difference": 0.487, "mean_absolute_difference_as_percent_of_the_mean_size": 14.7, "mean_absolute_difference_in_changes_between_members_as_percent_of_their_mean_size": 12.2}, "HISS against HSE06": {"on_each_member's_sign": {"disagree": 0}, "on_each_pair's_order": {"disagree": 0}, "mean_difference": 0.67, "mean_absolute_difference_as_percent_of_the_mean_size": 20.3, "mean_absolute_difference_in_changes_between_members_as_percent_of_their_mean_size": 9.7}, "r²SCAN against HSE06": {"on_each_member's_sign": {"disagree": 0}, "on_each_pair's_order": {"disagree": 0}, "mean_difference": -0.79, "mean_absolute_difference_as_percent_of_the_mean_size": 23.9, "mean_absolute_difference_in_changes_between_members_as_percent_of_their_mean_size": 8.0}}}, {"quantity": "the mean of the two charges' relaxation energies, in eV", "methods_and_checks": ["DFT, in supercells of 120 to 224 sites, with the screened hybrid HSE06, r²SCAN with 1/ε∞ of exact exchange (DD-r²SCAN), the middle-range hybrid HISS and plain r²SCAN. Each has its own band edges and its own curves, along the line between the two charges' minima. A small v is a vacancy. These missed their lab check: 20 in HSE06, mostly in GaN, were too large by 0.17 eV on average (53% of their mean), as an offset and not a factor, though changes within a host were good to 28%."], "members": [{"member": "(+1/0)", "note": "It lies on site 1 of O's 2 kinds (4 Hf at a mean 2.20 Å in the crystal). +1 is never the stable charge. 0 is never the stable charge. Its own record has further notes. In N_O–Si_Hf(+1), N has left its site. r²SCAN's rests on an extended curve.", "HSE06": 3.02, "DD-r²SCAN": 3.2, "HISS": 3.4, "r²SCAN": 2.75}, {"member": "(0/-1)", "note": "It lies on site 1 of O's 2 kinds (4 Hf at a mean 2.20 Å in the crystal). 0 is never the stable charge. Its own record has further notes.", "HSE06": 1.37, "DD-r²SCAN": 1.43, "HISS": 1.5, "r²SCAN": 1.23}, {"member": "(-2/-3)", "note": "It lies on site 2 of O's 2 kinds (3 Hf at a mean 2.08 Å in the crystal). Its own record has further notes.", "HSE06": 1.03, "DD-r²SCAN": 1.08, "r²SCAN": 0.85}]}, {"quantity": "the classical barrier to capturing an electron, in eV, where the level is in the gap and the curves give one under 2.5", "methods_and_checks": ["DFT, in supercells of 120 to 224 sites, with the screened hybrid HSE06, r²SCAN with 1/ε∞ of exact exchange (DD-r²SCAN), the middle-range hybrid HISS and plain r²SCAN. Each has its own band edges and its own curves, along the line between the two charges' minima. A small v is a vacancy. These missed their lab check: half of 16 in HSE06 were 0.12 to 2.3 eV where the measured activation energy is under 0.09, so a high one doesn't show that the real capture is slow."], "members": [{"member": "(+1/0)", "note": "It lies on site 1 of O's 2 kinds (4 Hf at a mean 2.20 Å in the crystal). +1 is never the stable charge. 0 is never the stable charge. Its own record has further notes. In N_O–Si_Hf(+1), N has left its site. HSE06's, DD-r²SCAN's, HISS's and r²SCAN's rest on an extended curve.", "HSE06": 0.01, "DD-r²SCAN": 0.0, "HISS": 0.03, "r²SCAN": 0.01}, {"member": "(0/-1)", "note": "It lies on site 1 of O's 2 kinds (4 Hf at a mean 2.20 Å in the crystal). 0 is never the stable charge. Its own record has further notes."}, {"member": "(-2/-3)", "note": "It lies on site 2 of O's 2 kinds (3 Hf at a mean 2.08 Å in the crystal). Its own record has further notes."}]}, {"quantity": "the classical barrier to capturing a hole, in eV, where the level is in the gap and the curves give one under 2.5", "methods_and_checks": ["DFT, in supercells of 120 to 224 sites, with the screened hybrid HSE06, r²SCAN with 1/ε∞ of exact exchange (DD-r²SCAN), the middle-range hybrid HISS and plain r²SCAN. Each has its own band edges and its own curves, along the line between the two charges' minima. A small v is a vacancy. These missed their lab check: half of 16 in HSE06 were 0.12 to 2.3 eV where the measured activation energy is under 0.09, so a high one doesn't show that the real capture is slow."], "members": [{"member": "(+1/0)", "note": "It lies on site 1 of O's 2 kinds (4 Hf at a mean 2.20 Å in the crystal). +1 is never the stable charge. 0 is never the stable charge. Its own record has further notes. In N_O–Si_Hf(+1), N has left its site.", "HSE06": 0.02, "DD-r²SCAN": 0.01, "HISS": 0.01}, {"member": "(0/-1)", "note": "It lies on site 1 of O's 2 kinds (4 Hf at a mean 2.20 Å in the crystal). 0 is never the stable charge. Its own record has further notes. DD-r²SCAN's, HISS's and r²SCAN's rest on an extended curve.", "r²SCAN": 0.01}, {"member": "(-2/-3)", "note": "It lies on site 2 of O's 2 kinds (3 Hf at a mean 2.08 Å in the crystal). Its own record has further notes. HSE06's is over 2.5."}]}]}